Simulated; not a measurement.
{"material": "amorphous SiO₂/largely crystalline HfO₂ with an oxide layer of Hg, at 10.9×10¹⁴ cations/cm²", "family": "thinner and thicker dipole layers between amorphous silica and largely crystalline hafnia", "design": {"dopant": "Hg", "codopant": null, "share": 50, "cations": 12}, "added_cations_1e14_per_cm2": {"Hg": 10.88}, "method": "Learned potentials made this structure. NEP89 quenched the two films, and PET-MAD relaxed them, and then, with every mass set to 25 u, melted the middle of the stack at 5000 K, held it at 3200 K for 4.5 ps, cooled it to 1400 K in 9 ps and then to 100 K, and relaxed it. r²SCAN at 500 eV (PAW, Γ point, dipole correction) then relaxed it for up to 12 steps, towards 0.12 eV/Å. Atoms tagged 0 stayed where the potentials put them, and those tagged 2 moved as one body. The undoped stacks' and crystalline oxides' values were calculated beforehand in the DFT code, with the same PAW files. A threshold shift is the vacuum step of a blank, which is the same stack with a layer of HfO₂, less this stack's. The blank's layer has as many cations as this one. What HSE06 adds to the blank is taken from a blank with eight. No cell was tested for whether bonds still join the silica to the hafnia.", "check_against_measurements": "At this dose the method failed its check. With La, Al and Y, mean shifts from the blank were 0.37 V off, where predicting no shift gives 0.29, though the three came out in the measured order. From the stack with no layer, which wasn't the check's zero, they were 0.20 V off. The measured values were interpolated or scaled from other doses, and the other elements and quantities are unchecked at this one. No measured shift was compared for Hg.", "limits": "There is no silicon channel, gate metal or fixed charge, and the layer was put at the interface by hand. The potentials have no explicit long-range electrostatics. PET-MAD's energies favour large dipoles more than r²SCAN's do, so it probably exaggerates differences between layers. The slab's free faces can set its gap. The melt's height is fixed by an assumed volume for each oxide, which the added thickness mostly repeats.", "note": "This is one small glass. Its step scatters from glass to glass by 0.6 to 1.2 V, depending on the layer, so only the mean of many is a prediction. A state's shares are as the DFT code divides it among the atoms, and another division would give other shares.", "zero_of_the_shifts": "The blank only adds HfO₂ to HfO₂, which should shift nothing, yet its vacuum step lies 0.41 ± 0.05 V from that of the stack with no layer, for an unknown cause. So the zero of these shifts is unsure by about that much, and those from the blank were mostly more negative than the measured ones.", "left_out_of_the_mean_because": "the gap was under 0.2 eV", "r2SCAN": {"vacuum_step_hafnia_less_silica_eV": -0.693, "slab_gap_eV": 0.194, "highest_filled_state_shares": {"O": 0.95, "Si": 0.0, "Hf": 0.05, "Hg": 0.0}, "lowest_empty_state_shares": {"O": 0.52, "Si": 0.01, "Hf": 0.01, "Hg": 0.46}, "threshold_shift_V": -0.994, "largest_force_left_eV_per_angstrom": 0.173, "dopants": {"Hg": {"effective_coordination_number": 2.64, "oxygen_bond_angstrom": 2.124, "share_of_its_oxygens_on_Si": 0.39, "share_of_its_oxygens_on_Hf": 0.48}}, "Si_O_Si_bridges": 43, "oxygens_on_one_Si": 11, "O_O_bonds": 0}, "structure_from_the_learned_potentials": {"cell_angstrom": [10.5, 10.5, 31.0], "elements": "O O O O O Si O Si O O O O Si O Si O Si O Si O O O O Si O Si Si Si O Si O O O Si O Si Si O Si Si O O Si O O Si O Si O O O O O O O Si Si O O O O Si O O O O O O Si O O Si O Hf O O O O Hf Hf O O Hf O O Hf O O Hf O Hf O O O O O Hf O Hf O O O O O O O Hf O O O Hf Hf Hf O O Hf O Hf Hf O O O Hf Hf Hf O O O O O O Hf Hf Hf O O Hf O O O O O O Hf Hg Hg Hg O Hg Hg Hg Hg O O O Hg O O Hg O O O Hg O Hg Hg O O", "tags": "000101110101011001100000000101101110000000101101110011000101111110111101122221211211221121212222121122221221211221121212221111222112111211111212111111111111111111111111", "positions_angstrom": [[1.98, 3.914, 8.241], [7.871, 2.614, 8.359], [5.545, 5.747, 6.863], [5.254, 8.362, 10.806], [4.013, 0.08, 6.283], [1.441, 2.105, 12.117], [3.859, 4.94, 10.93], [0.107, 4.856, 11.864], [9.98, 6.447, 5.481], [9.912, 5.198, 13.449], [4.756, 4.007, 8.631], [7.438, 8.357, 16.895], [0.583, 4.335, 8.971], [7.357, 9.571, 9.902], [4.156, 9.314, 11.547], [0.914, 9.46, 9.22], [7.845, 2.907, 6.744], [0.207, 3.175, 12.068], [2.042, 10.472, 9.818], [8.814, 4.104, 6.223], [8.344, 1.584, 5.908], [6.611, 7.559, 8.54], [1.002, 4.284, 5.827], [5.262, 9.753, 6.899], [1.362, 9.98, 6.707], [8.335, 0.04, 6.431], [10.143, 5.045, 6.322], [6.994, 9.207, 18.251], [5.351, 8.254, 6.275], [7.756, 4.588, 11.342], [7.398, 4.528, 12.948], [2.798, 0.661, 8.534], [8.875, 3.181, 14.777], [8.137, 10.426, 11.029], [4.593, 0.363, 11.574], [9.176, 7.733, 6.12], [5.084, 4.227, 7.061], [10.095, 8.07, 7.416], [2.203, 3.553, 6.653], [0.196, 9.522, 7.772], [6.27, 3.27, 6.493], [4.989, 9.603, 8.486], [5.63, 1.514, 12.044], [9.394, 0.018, 7.686], [9.114, 0.89, 10.175], [5.103, 4.16, 10.224], [2.123, 1.965, 6.348], [3.035, 4.661, 12.3], [8.022, 10.496, 18.253], [7.096, 0.833, 11.857], [6.756, 10.362, 6.77], [8.835, 9.25, 5.502], [3.78, 8.788, 13.014], [9.143, 5.393, 11.161], [10.26, 2.956, 9.143], [2.582, 0.539, 6.935], [6.294, 7.138, 6.993], [2.839, 9.353, 10.643], [7.734, 7.048, 6.312], [3.861, 5.133, 13.613], [8.12, 3.106, 10.845], [8.533, 4.653, 14.133], [6.456, 5.063, 10.49], [1.61, 5.471, 12.528], [1.566, 1.179, 10.79], [10.331, 5.324, 7.924], [5.354, 2.754, 11.003], [0.9, 4.995, 10.374], [8.852, 2.374, 9.626], [5.491, 1.788, 13.608], [3.7, 4.014, 6.245], [6.044, 8.768, 9.452], [2.082, 5.455, 18.141], [1.78, 7.406, 23.991], [5.278, 0.723, 25.519], [0.03, 1.036, 23.692], [5.277, 3.53, 25.457], [5.289, 6.291, 15.741], [8.781, 2.156, 23.986], [7.112, 8.962, 21.427], [3.616, 9.495, 15.899], [1.778, 0.723, 25.514], [3.633, 3.505, 21.312], [5.897, 2.635, 16.356], [5.281, 8.783, 25.465], [5.281, 7.407, 23.995], [9.39, 0.446, 15.758], [8.886, 10.082, 21.65], [3.531, 10.072, 25.09], [7.552, 2.728, 19.636], [0.032, 10.074, 25.088], [2.936, 2.621, 19.625], [3.529, 1.037, 23.699], [8.78, 5.971, 25.516], [5.275, 5.969, 25.519], [7.034, 8.815, 23.514], [10.392, 3.537, 21.383], [0.03, 6.289, 23.697], [8.956, 6.272, 20.24], [5.496, 7.627, 21.707], [1.778, 5.97, 25.512], [3.529, 6.29, 23.696], [1.776, 3.53, 25.451], [7.029, 6.291, 23.703], [3.539, 7.596, 19.27], [3.523, 3.56, 23.501], [0.027, 4.819, 25.081], [6.708, 0.139, 20.57], [0.029, 8.81, 23.51], [1.625, 10.289, 21.549], [7.179, 6.43, 16.922], [3.526, 4.82, 25.083], [5.278, 2.156, 23.99], [2.548, 0.259, 18.57], [5.746, 6.053, 18.232], [7.031, 10.073, 25.095], [5.308, 2.578, 21.923], [1.778, 2.155, 23.983], [8.545, 0.952, 20.136], [1.783, 8.781, 25.46], [8.778, 3.532, 25.455], [0.025, 3.561, 23.498], [1.821, 6.618, 20.031], [5.098, 6.371, 20.149], [1.516, 1.044, 20.104], [8.836, 4.769, 21.627], [7.028, 3.564, 23.504], [7.03, 1.041, 23.705], [8.781, 8.782, 25.468], [1.764, 2.577, 21.817], [8.698, 2.291, 21.865], [7.028, 4.821, 25.088], [7.043, 3.714, 21.281], [3.401, 9.192, 17.865], [8.792, 7.578, 21.82], [8.784, 0.724, 25.516], [0.108, 9.002, 21.36], [0.384, 5.149, 20.28], [3.336, 5.484, 20.961], [10.379, 2.274, 19.85], [2.305, 2.851, 15.665], [3.538, 8.814, 23.509], [1.576, 7.499, 21.824], [8.781, 7.409, 23.996], [0.342, 2.931, 15.21], [0.166, 6.428, 17.116], [3.624, 5.9, 16.919], [7.37, 8.172, 19.509], [2.603, 0.129, 14.605], [9.246, 10.246, 13.881], [4.977, 3.626, 14.541], [10.27, 9.648, 17.426], [1.242, 1.138, 13.423], [8.982, 9.508, 12.061], [5.192, 4.174, 20.065], [7.566, 1.454, 16.096], [10.372, 10.326, 19.642], [1.462, 8.377, 17.484], [5.72, 3.303, 18.258], [8.752, 5.955, 18.148], [0.014, 7.636, 19.772], [2.756, 3.047, 12.329], [4.618, 7.528, 14.298], [5.409, 9.466, 18.161], [1.268, 6.224, 14.716], [2.624, 2.853, 17.643], [6.988, 5.687, 20.561], [8.003, 5.637, 15.284]]}, "structure_after_r2SCAN": {"cell_angstrom": [10.5, 10.5, 31.0], "elements": "O O O O O Si O Si O O O O Si O Si O Si O Si O O O O Si O Si Si Si O Si O O O Si O Si Si O Si Si O O Si O O Si O Si O O O O O O O Si Si O O O O Si O O O O O O Si O O Si O Hf O O O O Hf Hf O O Hf O O Hf O O Hf O Hf O O O O O Hf O Hf O O O O O O O Hf O O O Hf Hf Hf O O Hf O Hf Hf O O O Hf Hf Hf O O O O O O Hf Hf Hf O O Hf O O O O O O Hf Hg Hg Hg O Hg Hg Hg Hg O O O Hg O O Hg O O O Hg O Hg Hg O O", "tags": "000101110101011001100000000101101110000000101101110011000101111110111101122221211211221121212222121122221221211221121212221111222112111211111212111111111111111111111111", "positions_angstrom": [[1.98, 3.914, 8.241], [7.871, 2.614, 8.359], [5.545, 5.747, 6.863], [5.332, 8.476, 10.832], [4.013, 0.08, 6.283], [1.41, 2.115, 12.118], [3.897, 4.961, 10.935], [0.117, 4.876, 11.887], [9.98, 6.447, 5.481], [9.973, 5.228, 13.578], [4.756, 4.007, 8.631], [7.178, 8.652, 16.753], [0.583, 4.335, 8.971], [7.409, 9.605, 9.764], [4.183, 9.393, 11.531], [0.914, 9.46, 9.22], [7.845, 2.907, 6.744], [0.182, 3.199, 12.131], [2.027, 10.489, 9.809], [8.814, 4.104, 6.223], [8.344, 1.584, 5.908], [6.611, 7.559, 8.54], [1.002, 4.284, 5.827], [5.262, 9.753, 6.899], [1.362, 9.98, 6.707], [8.335, 0.04, 6.431], [10.143, 5.045, 6.322], [6.773, 9.497, 18.133], [5.351, 8.254, 6.275], [7.776, 4.661, 11.351], [7.396, 4.698, 12.947], [2.798, 0.661, 8.534], [8.576, 3.427, 14.95], [8.158, 10.406, 10.935], [4.559, 0.453, 11.684], [9.176, 7.733, 6.12], [5.084, 4.227, 7.061], [10.095, 8.07, 7.416], [2.203, 3.553, 6.653], [0.196, 9.522, 7.772], [6.27, 3.27, 6.493], [4.989, 9.603, 8.486], [5.699, 1.551, 12.039], [9.394, 0.018, 7.686], [9.142, 0.933, 10.185], [5.14, 4.182, 10.208], [2.123, 1.965, 6.348], [3.016, 4.661, 12.249], [7.738, 10.821, 18.102], [7.101, 0.787, 11.772], [6.756, 10.362, 6.77], [8.835, 9.25, 5.502], [3.769, 8.791, 12.96], [9.175, 5.474, 11.256], [10.26, 2.956, 9.143], [2.582, 0.539, 6.935], [6.294, 7.138, 6.993], [2.878, 9.402, 10.619], [7.734, 7.048, 6.312], [3.767, 5.133, 13.618], [8.159, 3.178, 10.863], [8.467, 4.869, 14.181], [6.485, 5.103, 10.465], [1.602, 5.492, 12.525], [1.536, 1.183, 10.802], [10.331, 5.324, 7.924], [5.401, 2.786, 11.002], [0.898, 4.963, 10.392], [8.847, 2.407, 9.63], [5.733, 1.884, 13.603], [3.7, 4.014, 6.245], [6.07, 8.795, 9.422], [1.896, 5.669, 17.857], [1.623, 7.643, 23.857], [5.12, 0.96, 25.385], [-0.128, 1.274, 23.559], [5.119, 3.767, 25.323], [5.296, 6.275, 15.594], [8.624, 2.393, 23.852], [6.939, 9.224, 21.311], [3.617, 9.469, 15.755], [1.62, 0.961, 25.38], [3.484, 3.692, 21.193], [5.576, 2.597, 16.314], [5.124, 9.02, 25.331], [5.124, 7.644, 23.862], [9.238, 0.644, 15.544], [8.738, 10.329, 21.477], [3.374, 10.309, 24.957], [7.398, 2.993, 19.503], [-0.126, 10.311, 24.955], [2.872, 2.713, 19.462], [3.372, 1.275, 23.565], [8.623, 6.208, 25.382], [5.118, 6.207, 25.385], [6.877, 9.052, 23.38], [10.222, 3.737, 21.27], [-0.128, 6.527, 23.563], [8.792, 6.487, 20.15], [5.337, 7.864, 21.527], [1.621, 6.207, 25.378], [3.372, 6.528, 23.562], [1.619, 3.768, 25.318], [6.872, 6.528, 23.57], [3.272, 7.79, 19.064], [3.366, 3.797, 23.368], [-0.13, 5.056, 24.947], [6.52, 0.405, 20.47], [-0.128, 9.048, 23.377], [1.441, 10.506, 21.338], [7.038, 6.721, 16.819], [3.368, 5.057, 24.949], [5.121, 2.393, 23.856], [2.223, 0.365, 18.292], [5.519, 6.41, 18.074], [6.874, 10.31, 24.961], [5.166, 2.813, 21.772], [1.621, 2.392, 23.849], [8.338, 1.203, 19.989], [1.626, 9.018, 25.326], [8.621, 3.769, 25.321], [-0.133, 3.798, 23.364], [1.663, 6.774, 19.982], [4.941, 6.6, 20.02], [1.352, 1.268, 19.916], [8.682, 5.008, 21.507], [6.87, 3.802, 23.37], [6.873, 1.278, 23.571], [8.624, 9.02, 25.334], [1.612, 2.796, 21.632], [8.528, 2.533, 21.711], [6.871, 5.058, 24.954], [6.885, 3.95, 21.167], [3.272, 9.357, 17.709], [8.636, 7.821, 21.654], [8.627, 0.961, 25.382], [-0.063, 9.224, 21.229], [0.23, 5.338, 20.14], [3.189, 5.679, 20.833], [10.228, 2.483, 19.706], [2.036, 3.267, 15.553], [3.381, 9.051, 23.375], [1.401, 7.71, 21.681], [8.624, 7.647, 23.862], [0.032, 2.834, 15.216], [-0.139, 7.079, 17.202], [3.557, 6.083, 16.766], [7.199, 8.462, 19.357], [2.5, 0.038, 14.507], [9.148, 10.268, 13.74], [4.9, 3.63, 14.493], [10.164, 10.092, 17.325], [1.185, 1.165, 13.437], [8.962, 9.438, 11.956], [5.017, 4.408, 19.907], [7.293, 1.5, 15.895], [10.167, 10.53, 19.418], [1.25, 8.513, 16.682], [5.529, 3.366, 18.179], [8.631, 6.197, 18.006], [-0.095, 7.858, 19.595], [2.736, 3.053, 12.298], [4.696, 7.556, 14.176], [5.175, 9.752, 18.095], [1.51, 5.56, 14.854], [2.475, 3.104, 17.523], [6.837, 5.912, 20.365], [7.988, 6.025, 15.189]]}, "run_times": ["melt and quench of 2 cells with the learned potential PET-MAD, 64 runs (168 atoms): 2,185 to 7,542 s each on 4 vCPUs (AMD EPYC, Intel Xeon).", "r²SCAN relaxation, 117 runs (168 atoms): 182 to 1,627 s each on 16 vCPUs (AMD EPYC, Intel Xeon).", "HSE06 single point, 3 runs (168 atoms): 560 to 1,955 s each on 16 vCPUs (AMD EPYC, Intel Xeon)."]}